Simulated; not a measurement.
{"formula": "Sc8Cu2Au", "space_group": "C2/m", "property": "relaxed structure and formation energy", "method": {"name": "r²SCAN", "program": "dft", "known_error": "On alloys and other crystals with few anions or none in our tests, it missed measured formation enthalpies by 0.05 eV per atom and volumes by 1.5% on average. Its competing phases and elements may have used any of our builds. Put on one zero, their energies agreed within 0.13 meV per atom in nine of ten, but about one magnetic run in fifty ended in another state."}, "notes": ["A learned potential took the relaxation's first steps, and DFT finished it. No distortion of lower symmetry was looked for, except any that an order of spins or orbitals brings, so the crystal may be unstable against one.", "The values with spin–orbit coupling rest on a further run, with no atom moved and the spins started along c. All the others leave it out.", "The hull is built from a list of measured and predicted phases of these elements, in the same method. Most of those were relaxed by a learned potential and then loosely by DFT, which in a few left the potential's cell as it was.", "In our tests the cohesive energies of 22 transition metals missed by 0.4 eV per atom on average, and a compound carries its elements' errors in proportion.", "The states at the Fermi level are averaged over about 0.1 eV.", "A label such as Sc1 counts that element's sites, in the structure's order.", "The formation energy is relative to hcp Sc (ferromagnetic in r²SCAN, unlike the real metal; the moments lower that metal by about 40 meV per Sc atom), fcc Cu and fcc Au.", "Our list of phases has no other structure of this formula, so none was compared."], "caution": "Some of these results are doubtful; see the notes after them.", "values": {"formation_energy_eV_per_atom": -0.189, "energy_above_hull_meV_per_atom": 118, "cohesive_energy_eV_per_atom": 4.14, "band_gap_eV": 0.0, "states_at_fermi_level_per_eV_per_atom": 0.64, "unenhanced_sommerfeld_coefficient_mJ_per_K2_per_mol_of_atoms": 1.51, "density_g_per_cm3": 4.89, "volume_Å3_per_atom": 21.1, "magnetic_order": "antiferromagnetic", "kind_of_order_is_decided_in_this_method": false, "net_moment_μB_per_formula_unit": 0.0, "formation_energy_with_spin_orbit_eV_per_atom": -0.197, "band_gap_with_spin_orbit_eV": 0.0, "states_at_fermi_level_with_spin_orbit_per_eV_per_atom": 0.65, "dimensions_of_bonding": 3, "is_polar": false, "nearest_neighbours_Å": {"Cu–Cu": 2.68, "Sc–Cu": 2.69, "Sc–Au": 2.85}, "neighbours": {"Sc1": "3 Cu (1 at 2.69 and 2 at 2.81 Å) and 9 Sc at 3.08 to 3.31 Å [anticuboctahedron]", "Sc2": "2 Cu at 2.79 Å (73° apart) and 10 Sc at 3.08 to 3.33 Å [anticuboctahedron]", "Sc3": "2 Au at 2.85 Å, 2 Cu at 3.03 Å and 9 Sc at 3.09 to 3.47 Å", "Sc4": "2 Au at 2.94 Å (69° apart) and 11 Sc at 3.23 to 3.69 Å", "Cu": "2 Cu at 2.68 Å and 7 Sc at 2.69 to 3.03 Å", "Au": "8 Sc (4 at 2.85 and 4 at 2.94 Å) and 2 Au at 3.31 Å"}, "lowest_mixture_of_other_formulas": [{"formula": "Sc2Cu", "space_group": "Pnma", "share_of_atoms": 0.545, "formation_energy_eV_per_atom": -0.205, "structure_is_by_analogy": true}, {"formula": "Sc2Au", "space_group": "Pnma", "share_of_atoms": 0.273, "formation_energy_eV_per_atom": -0.715, "structure_is_from": "the Materials Project"}, {"formula": "Sc", "share_of_atoms": 0.182}], "energy_above_that_mixture_meV_per_atom": 118}, "structure": {"cell": {"a": 17.535, "b": 3.307, "c": 8.21, "beta": 102.87}, "sites": [["Sc", "4i", 0.1194, 0, 0.4788], ["Sc", "4i", 0.1951, 0, 0.8552], ["Sc", "4i", 0.3709, 0, 0.8521], ["Sc", "4i", 0.4657, 0, 0.2704], ["Cu", "4i", 0.2544, 0, 0.374], ["Au", "2a", 0, 0, 0]], "relaxed_in": "r²SCAN", "before_relaxation": {"source": "a calculated one from the Alexandria database", "space_group": "C2/m", "cell": {"a": 17.573, "b": 3.342, "c": 8.165, "beta": 103.88}, "sites": [["Sc", "4i", 0.1177, 0, 0.4788], ["Sc", "4i", 0.1934, 0, 0.86], ["Sc", "4i", 0.3701, 0, 0.8472], ["Sc", "4i", 0.4647, 0, 0.2709], ["Cu", "4i", 0.2541, 0, 0.3701], ["Au", "2a", 0, 0, 0]]}}, "notes_on_the_results": {"notes": ["The magnetic order is undecided, since the lowest states are too close to rank with confidence. DFT often gives a metal weak moments that the real one lacks, so this one's may not be real."]}, "run_times": {"relaxation_and_ground_state": ["The learned potential PET-MAD, first guess at the structure, which DFT may not use (11 atoms): 12 s on 4 vCPUs (AMD EPYC).", "r²SCAN single point, 2 runs (11 atoms): 19 s (150 k-points, light settings) and 63 s (60 k-points, spin-polarised) on 4 vCPUs (Intel Xeon).", "r²SCAN single point, 19 runs (spin-polarised): from 25 s (11 atoms, 150 k-points, light settings) to 8.5 min (44 atoms, 60 k-points, light settings) on 16 vCPUs, summing to 35 min.", "r²SCAN relaxation, 2 runs (11 atoms, 192 k-points, spin-polarised, 5 steps): 83 s to 2.6 min each on 16 vCPUs (Intel Xeon).", "r²SCAN single point with band energies (11 atoms, 400 k-points, bands at 320 k-points, spin-polarised): 5.3 min on 16 vCPUs (Intel Xeon).", "r²SCAN single point with density of states (11 atoms, 96 k-points, 768-point k-mesh for the density of states, spin-polarised): 72 s on 16 vCPUs (Intel Xeon).", "r²SCAN+SOC single point with density of states (11 atoms, 96 k-points, 768-point k-mesh for the density of states): 4.0 min on 16 vCPUs (Intel Xeon).", "Together these used 13 vCPU-hours."]}}